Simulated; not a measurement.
{"formula": "EuPdIn", "space_group": "P-62m", "property": "magnetic ground state among collinear orders", "method": {"name": "r²SCAN", "program": "dft", "known_error": "On compounds whose moments are Eu's in our tests, it told rightly whether a magnet has a net moment or is an antiferromagnet in 40 of 65, gave a net moment to 25 of the 51 antiferromagnets, and gave moments to all 6 that have no magnetic order. Its competing phases and elements may have used any of our builds. Put on one zero, their energies agreed within 0.13 meV per atom in nine of ten, but about one magnetic run in fifty ended in another state."}, "notes": ["The moments are spins alone, and a site's is that within a sphere whose radius is about 0.4 of its atom's shortest bond.", "A real form can lie above another if it is made at high pressure or temperature. DFT can also misrank two forms, as r²SCAN puts rutile above anatase, and hcp Co above bcc.", "r²SCAN puts Eu's filled 4f levels too high, which narrows the gap of a compound of divalent Eu or closes it, and its volume can be 5% too small.", "r²SCAN can choose the wrong magnetic order in a metal."], "caution": "Some of these results are doubtful; see the notes after them.", "values": {"magnetic_order": "antiferromagnetic", "kind_of_order_is_decided_in_this_method": false, "net_moment_μB_per_formula_unit": 0.0, "site_moments_μB": {"Eu": [6.77, -6.77]}, "list_of_orders": [{"order": "the ground state's order (spins opposed in 2/3 of the Eu–Eu pairs at 4.01 Å, all at 4.16 Å and 2/3 at 5.48 Å)", "energy_meV_per_magnetic_atom": -4.4}, {"order": "spins opposed in 1/3 of the Eu–Eu pairs at 4.01 Å, all at 4.16 Å and 2/3 at 5.48 Å", "energy_meV_per_magnetic_atom": -1.7}, {"order": "parallel spins", "energy_meV_per_magnetic_atom": 0}, {"order": "spins opposed in 2/3 of the Eu–Eu pairs at 4.01 Å, none at 4.16 Å and 2/3 at 5.48 Å", "energy_meV_per_magnetic_atom": 0.5}]}, "structure": {"cell": {"a": 7.663, "c": 4.167}, "sites": [["Eu", "3f", 0.4115, 0, 0], ["Pd", "1a", 0, 0, 0], ["Pd", "2d", "1/3", "2/3", 0.5], ["In", "3g", 0.7509, 0, 0.5]], "relaxed_in": "r²SCAN", "starting_structure": "a calculated one from the Materials Project"}, "ground_state": {"method": "r²SCAN", "program": "dft", "energy_above_hull_meV_per_atom": 11}, "notes_on_the_results": {"notes": ["By their coarse meshes of k-points, the list's energies can be several meV off.", "The crystal lies 11 meV per atom above another structure of this formula, one from the Materials Project in space group Pnma.", "The magnetic order is undecided, since the lowest states are too close to rank with confidence. One of them has a net moment of 2.3 μB per formula unit, and the values are for another. Spins are opposed in 2/3 of the Eu–Eu pairs at 4.01 Å and in all at 4.17 Å.", "This is the lowest state found from eight collinear starts. The list's distances and energies, per Eu, are from rougher runs with fewer k-points, on the structure relaxed from parallel spins. With the two compared states relaxed and with the full k-points, this state lies 5.4 meV per Eu below parallel spins. The list leaves out further states, from +1.9 up."]}}